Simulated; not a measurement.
{"formula": "GeVTe6", "space_group": "C2/m", "property": "magnetic ground state among collinear orders", "method": {"name": "r²SCAN+rVV10", "program": "dft", "known_error": "On insulators without a U in our tests, it told rightly whether a magnet has a net moment or is an antiferromagnet in 124 of 135, missed measured ordered moments by 0.4 μB on average, and gave an order to 9 of 22 that really have none. Its competing phases and elements may have used one too. Put on one zero, their energies agreed within 0.13 meV per atom in nine of ten, but about one magnetic run in fifty ended in another state."}, "notes": ["The moments are spins alone, and a site's is that within a sphere whose radius is about 0.4 of its atom's shortest bond.", "A label such as Te1 counts that element's sites, in the structure's order.", "The values with spin–orbit coupling rest on a further run, with no atom moved and the spins started along c. All the others leave it out."], "caution": "Some of these results are doubtful; see the notes after them.", "values": {"magnetic_order": "antiferromagnetic", "kind_of_order_is_decided_in_this_method": true, "net_moment_μB_per_formula_unit": 0.0, "site_moments_μB": {"V": [1.42, -1.42], "Te1": [0.06, -0.06], "Te2": [0.07, -0.07], "Te3": [0.1, -0.1], "Te6": [0.06, -0.06]}, "with_spin_orbit": {"sizes_of_spin_moments_μB": {"V": 1.42}}, "without_it_on_the_same_k_points": {"sizes_of_spin_moments_μB": {"V": 1.42}}, "list_of_orders": [{"order": "the ground state's order (spins opposed in none of the V–V pairs at 3.93 Å, none at 7.37 Å, all at 8.48 Å and all at 9.40 Å)", "energy_meV_per_magnetic_atom": -4.1}, {"order": "spins opposed in none of the V–V pairs at 3.93 Å, none at 7.37 Å, all at 8.48 Å and none at 9.40 Å", "energy_meV_per_magnetic_atom": -2.8}, {"order": "spins opposed in none of the V–V pairs at 3.93 Å, all at 7.37 Å, all at 8.48 Å and none at 9.40 Å", "energy_meV_per_magnetic_atom": -2.0}, {"order": "spins opposed in none of the V–V pairs at 3.93 Å, none at 7.37 Å, none at 8.48 Å and all at 9.40 Å", "energy_meV_per_magnetic_atom": -1.8}, {"order": "parallel spins", "energy_meV_per_magnetic_atom": 0}, {"order": "spins opposed in all of the V–V pairs at 3.93 Å, half at 7.37 Å, half at 8.48 Å and half at 9.40 Å", "energy_meV_per_magnetic_atom": 26}]}, "structure": {"cell": {"a": 14.208, "b": 3.934, "c": 17.427, "beta": 105.24}, "sites": [["Ge", "4i", 0.221, 0, 0.4054], ["V", "4i", 0.2339, 0, 0.2602], ["Te", "4i", 0.0917, 0, 0.1165], ["Te", "4i", 0.1285, 0, 0.6526], ["Te", "4i", 0.1809, 0, 0.8159], ["Te", "4i", 0.3449, 0, 0.9828], ["Te", "4i", 0.3755, 0, 0.5379], ["Te", "4i", 0.4103, 0, 0.7457]], "relaxed_in": "r²SCAN+rVV10", "starting_structure": "a calculated one from the Open Quantum Materials Database"}, "ground_state": {"method": "r²SCAN+rVV10", "program": "dft", "energy_above_hull_meV_per_atom": 30}, "notes_on_the_results": {"notes": ["By their coarse meshes of k-points, the list's energies can be several meV off.", "Spins are parallel out to 7.87 Å, and opposed in all of the V–V pairs at 8.48 Å and in none at 9.23 Å. The spins form alternating (001) layers, 8.1 to 8.8 Å apart.", "This is the lowest state found from ten collinear starts. The list's distances and energies, per V, are from rougher runs with fewer k-points, on the structure relaxed from parallel spins. With the two compared states relaxed and with the full k-points, this state lies 4.2 meV per V below parallel spins. In rougher runs, whose k-points may differ, another magnetic order has nearly the lowest one's energy, and a gap in r²SCAN+rVV10 that is about 0.3 eV narrower. The list leaves out further states, from −1.0 up.", "Calculated moments can open a gap as narrow as this crystal's in one that is really a metal, as r²SCAN's do in TaSe₂, though a real gap may also be wider."]}}